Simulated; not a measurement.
{"step": "SiH3OC(CH3)(CHC(CH3)(O))* → SiH2OC(CH3)(CHC(CH3)(O))* + H*", "face": "Ir(100)", "about": "Part of a network of reactions for the thermal atomic layer deposition of Ir on itself. The slab was cut from the crystal at rev-vdW-DF2's lattice (a = 3.859 Å), and is 7.7 Å thick, with its lowest 60% of atoms held. In rev-vdW-DF2 its surface energy is 22% above that of the lowest face that was tried, (111). In rev-vdW-DF2's tests of this slab with Cl, CO and an adatom, a finer k-mesh than the energies' moved an energy of adsorption by up to 0.009 eV (0.5%), a wider cell (where the site was the same) by 0.02 eV (0.9%), and more held layers by 0.06 eV (3.3%), where the percentages are of those energies' mean size. This face is as it was cut. A real clean Ir(100) takes on a denser, nearly hexagonal top layer, which many adsorbates undo, and which wasn't calculated.", "method": "Plane-wave PAW DFT in our DFT code. rev-vdW-DF2 made the structures and vibrations, from starts that learned potentials proposed, and r²SCAN+rVV10, optB88-vdW and RPBE are single points on those structures. optB88-vdW is close kin to rev-vdW-DF2, so their agreement shows little, and RPBE has no dispersion, so it binds large fragments too weakly. A star marks what is adsorbed. Each fragment is alone in its cell on a clean face, where a film that grows is crowded and rough. Energies are electronic, with no zero-point energy unless they say so. The slab is Ir80, with its lowest 48 atoms held, in a cell of 1.19 nm² by 25 Å, with a dipole correction. Its k-mesh is 2×2 shifted for structures and 3×3 shifted for energies, which are extrapolated from a Gaussian smearing of 0.2 eV. Each energy had a search for lower electronic states. rev-vdW-DF2's also tested for a magnet, and the other methods have spin only where it found one. Wavenumbers are with the slab held still, so by the reduced mass the stretch of a bond to one of its atoms is too low, by up to about half where that atom is much the lighter. Reactants and products are each at their lowest found, and apart, from runs that aren't among those timed here. For a metal complex that any cycle doses, a whole silane, H2, O2, O3 and N2O, that is only among the forms in which it lands from the gas. Free molecules and solids were relaxed in rev-vdW-DF2 too, in cells and meshes of their own, and each method has one cutoff for them and the slab. Atoms count as bonded within 1.22 times the sum of their covalent radii plus 0.1 Å, and hollows of different stacking aren't told apart.", "search": "The learned potential PET-MAD began 18 scans and 40 guesses with the bonds half made, and refined the lowest, which it also tried at 24 other places. Another learned potential climbed from 32 copies of the lowest tops. DFT tried 2 of the lowest paths, and a lower one may exist. Moves between sites and conformers are taken to be faster than the step. One calculator jumped between all these structures, which is the likely cause of any warning on its trajectory's energy.", "known_errors": ["Against 15 barriers of small molecules on Ru, Rh, Ir and NiAl, derived from measurements (three are those of functionals that match molecular beams, one of them RPBE), the mean absolute error was 0.41 eV (46% of the mean size) in rev-vdW-DF2, 0.50 (55%) in r²SCAN+rVV10, 0.35 (39%) in optB88-vdW and 0.16 (18%) in RPBE. On average rev-vdW-DF2 put the 7 from the gas 0.56 eV (77%) too low, the 5 splittings on the surface 0.29 eV (31%) too low and the 3 recombinations 0.28 eV (22%) too high. In rev-vdW-DF2, 29 differences between them of over 0.2 eV (0.87 on average) were 58% off, and 86% had the right sign. So rev-vdW-DF2 missed our pass mark (0.2 eV and 25%, with differences under 50% off and 85% right in sign). RPBE met it. Trends between faces are barely tested. No measured case had a halogen, a precursor or a large ligand, or was on Mo or a silicide.", "A random 162 steps were searched again on PET-MAD alone, about three times as hard and from another seed. In rev-vdW-DF2 its top was over 0.1 eV lower (about 14% of a typical barrier) in 24, and that much higher in 11. Only 10 of the lower ones were converged saddles that lead to the products, and those were at most 0.5 eV lower.", "As a test of the program alone, VASP made r²SCAN+rVV10 single points on the same structures for 1099 steps of smaller fragments without spin. Its barriers differed from our DFT code's by a mean 0.004 eV (0.6% of their mean size), and by at most 0.03."], "outcome": "The top is a saddle that was converged on DFT's forces, with a negative curvature along its mode. DFT relaxations from its two sides gave the structures before and after it. Those could stop at 0.05 eV/Å, so either may be a shelf and no true minimum. The saddle's mode hardly changes the reacting Si–H distance, so it's mainly another motion, such as a turn, a slide or an approach to the slab.", "top_above_the_reactants_eV": {"rev-vdW-DF2": 0.14, "r²SCAN+rVV10": 0.08, "optB88-vdW": 0.15, "RPBE": 0.14, "range": "0.07 eV, 55% of their mean size (0.07 eV without RPBE)"}, "top_above_the_free_molecule_eV": {"rev-vdW-DF2": -1.94, "r²SCAN+rVV10": -2.45, "optB88-vdW": -1.94, "RPBE": 0.1, "range": "2.55 eV, 159% of their mean size (0.51 eV without RPBE)", "signs": "differ, but only by RPBE's"}, "reaction_energy_eV": {"rev-vdW-DF2": -2.05, "r²SCAN+rVV10": -2.33, "optB88-vdW": -1.89, "RPBE": -1.9, "range": "0.44 eV, 22% of their mean size (0.44 eV without RPBE)", "signs": "agree"}, "rates": {"about": "By transition-state theory, at kT/h over the highest in free energy of the top and the two sides, with no tunnelling, diffusion or count of equivalent paths. Where two fragments meet, a constant is per site, and is to be multiplied by both coverages. The adsorbate's atoms vibrate harmonically on a rigid slab, with imaginary modes and those under 50 cm⁻¹ raised to that, which understates the entropy of what is loosely bound.", "°C": [200, 300, 400], "forward": {"rev-vdW-DF2_zero_point_change_to_the_top_eV": -0.01, "rev-vdW-DF2_prefactor_over_the_top_at_300_°C_per_s": "2.8e+12", "log10_rate_constant_per_s": {"rev-vdW-DF2": [11.0, 11.2, 11.4], "r²SCAN+rVV10": [11.7, 11.8, 11.9], "optB88-vdW": [11.0, 11.2, 11.4], "RPBE": [11.0, 11.2, 11.4], "range": [0.7, 0.6, 0.5], "range_without_RPBE": [0.7, 0.6, 0.5]}}, "backward": {"rev-vdW-DF2_zero_point_change_to_the_top_eV": 0.03, "rev-vdW-DF2_prefactor_over_the_top_at_300_°C_per_s": "2.6e+13", "log10_rate_constant_per_s": {"rev-vdW-DF2": [-10.4, -6.2, -3.2], "r²SCAN+rVV10": [-12.6, -8.1, -4.8], "optB88-vdW": [-8.7, -4.8, -2.0], "RPBE": [-8.7, -4.8, -2.1], "range": [3.9, 3.3, 2.8], "range_without_RPBE": [3.9, 3.3, 2.8]}}, "from_the_gas": {"about": "Of an ideal gas that is trapped at every collision, and then either leaves or takes this step, on 15 sites a nm².", "collisions_per_site_and_s_at_10_Pa": [7100.0, 6400.0, 5900.0], "log10_chance_per_collision": {"rev-vdW-DF2": [0.0, 0.0, 0.0], "r²SCAN+rVV10": [0.0, 0.0, 0.0], "optB88-vdW": [0.0, 0.0, 0.0], "RPBE": [-8.2, -8.0, -7.8], "range": [8.2, 8.0, 7.8], "range_without_RPBE": [0.0, 0.0, 0.0]}}}, "in_rev-vdW-DF2": {"apart": {"SiH3OC(CH3)(CHC(CH3)(O))*": "C to 1 Ir (×3); O to 1 Ir (×2)", "SiH2OC(CH3)(CHC(CH3)(O))*": "C to 1 Ir (×2); O to 1 Ir (×2); C to 2 Ir; Si to 2 Ir", "H*": "H to 2 Ir"}, "along_the_path": {"before": {"eV_against_the_top_on_the_structures_mesh": -0.04, "parting_Si15–H17_Å": 1.49, "bonded": "C to 1 Ir (×3); O to 2 Ir; O to 1 Ir"}, "top": {"eV_against_the_top_on_the_structures_mesh": 0.0, "parting_Si15–H17_Å": 1.49, "bonded": "C to 1 Ir (×3); O to 2 Ir"}, "after": {"eV_against_the_top_on_the_structures_mesh": -1.63, "parting_Si15–H17_Å": 2.74, "bonded": "C to 1 Ir (×3); O to 2 Ir; Si to 2 Ir; H to 2 Ir"}}, "at_the_top": {"bonds_to_the_slab_Å": {"C5–Ir(s)": [2.12], "O6–Ir(s)": [2.17, 2.18], "C7–Ir(s)": [2.17], "C9–Ir(s)": [2.18]}, "own_bonds_Å": {"C1–C5": 1.51, "C5–O6": 1.37, "C5–C7": 1.48, "C7–C9": 1.44, "C9–C10": 1.51, "C9–O14": 1.41, "O14–Si15": 1.7, "Si15–H16": 1.48, "Si15–H17": 1.49, "Si15–H18": 1.49}, "bader_charge_e": -0.37, "bader_charges_e": {"C1": 0.03, "C5": 0.47, "O6": -0.96, "C7": -0.09, "C9": 0.43, "C10": 0.01, "O14": -1.32, "Si15": 2.77}, "work_function_eV": {"clean": 5.81, "with_it": 4.6}, "d_band_centre_of_the_bonded_atoms_when_clean_eV": -2.02, "largest_move_of_a_slab_atom_Å": 0.2, "wavenumbers_cm-1": "31i 52 90 116 142 151 181 199 204 216 231 274 280 304 347 437 453 499 548 569 625 647 697 781 849 871 892 916 921 948 989 1002 1011 1097 1163 1206 1225 1343 1352 1383 1415 1417 1421 1426 2123 2143 2207 2900 2921 2961 2966 3009 3021 3049", "structure_Å": "C1 0.00 0.00 3.19; H2 1.00 -0.44 3.22; H3 -0.49 -0.16 4.16; H4 0.08 1.08 3.00; C5 -0.82 -0.65 2.10; O6 -1.88 0.11 1.68; C7 -1.04 -2.11 2.11; H8 -2.07 -2.39 2.39; C9 -0.05 -3.15 2.29; C10 -0.47 -4.41 3.01; H11 0.14 -5.27 2.71; H12 -1.52 -4.64 2.79; H13 -0.36 -4.26 4.10; O14 1.28 -2.77 2.49; Si15 2.48 -3.64 3.33; H16 3.70 -2.83 3.14; H17 2.62 -5.02 2.79; H18 2.07 -3.68 4.77; Ir(s) -0.39 -0.11 0.10; Ir(s) -3.33 -0.14 0.09; Ir(s) -0.53 -2.93 0.17"}}, "notes": ["SiH3OC(CH3)(CHC(CH3)(O))* is taken as it lands from the gas, with no full bond from its Si to the slab. A form with one may be much lower, and may be the one in which it lands on another face."], "doubts": ["Some of these results are doubtful; see the notes after them."], "notes_on_the_results": {"doubts": ["On PET-MAD the molecule broke as it landed in 92 of 112 tries, so it probably also has a faster way to split than this one."]}, "run_times": ["a search for a fragment's poses with the learned potential PET-MAD (98 atoms): 1,583 s on 16 vCPUs (AMD EPYC).", "a search for a step's saddles with the learned potential PET-MAD (98 atoms): 1,442 s on 16 vCPUs (AMD EPYC).", "rev-vdW-DF2 search for a saddle and its ends in our DFT code, with the learned potential PET-MAD choosing the steps, 2 runs (98 atoms): 621 to 688 s each on 16 vCPUs (AMD EPYC).", "rev-vdW-DF2 relaxation of a slab in our DFT code (80 atoms): 58 s on 16 vCPUs (Intel Xeon).", "rev-vdW-DF2 single point on a slab in our DFT code, with a search for lower electronic states, 3 runs (80 to 98 atoms): 29 to 641 s each on 16 vCPUs (AMD EPYC).", "r²SCAN+rVV10 single point on a slab in our DFT code, with a search for lower electronic states, 2 runs (80 to 98 atoms): 193 to 530 s each on 16 vCPUs (AMD EPYC, Intel Xeon).", "optB88-vdW single point on a slab in our DFT code, with a search for lower electronic states, 2 runs (80 to 98 atoms): 49 to 126 s each on 16 vCPUs (AMD EPYC, Intel Xeon).", "RPBE single point on a slab in our DFT code, with a search for lower electronic states, 2 runs (80 to 98 atoms): 56 to 69 s each on 16 vCPUs (AMD EPYC).", "searches for saddles and their ends with a learned potential, and not DFT (98 atoms): 11 s on one shared H100.", "rev-vdW-DF2 force constants of an adsorbate by finite differences in our DFT code, 3 runs (98 atoms): 842 to 2,398 s each on 16 vCPUs (Intel Xeon)."]}